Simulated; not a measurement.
{"formula": "AgZn2GaAl", "space_group": "P2_1/m", "property": "orbital make-up of the electronic states", "method": {"name": "r²SCAN, with Löwdin's projections of the states", "program": "our DFT code", "known_error": "In our tests on 61 crystals, our DFT code and VASP agreed within 0.05 eV on a centre and 1 point on a share nine times in ten, but another choice of orbitals often changes a share by 10 to 60% of itself, and typically moves a centre by 0.1 eV, or by 0.3 for an early metal's d and 0.7 for a metal's p."}, "notes": ["Our DFT code projects the states on free atoms' orbitals, made orthogonal by Löwdin's method, and our own script averages over energy, so counts and shares are approximate.", "A shell's centre is the mean energy of the middle 80% of its filled states, over all its element's atoms, and its marks are the means around their 10% and 90% points. Its count includes its share of the bonds, so a formally empty shell has one too.", "In our tests against measurement (in arXiv:1505.05245 and arXiv:2007.11150), r²SCAN put the d states of Zn and Cd 1.6 to 3.2 eV too high.", "Energies are from the Fermi level, and states are counted down to −12 eV, or −17 for Zn 3d, Ga 4s, Ga 4p and Al 3p. A shell may have gaps between its marks, so its centre is a mean and needn't be a level. Weight in a distant band can pull a mark far out, and the centre too.", "Densities of states are of both spins, and are converged to about 5%, except beside narrow peaks and in dips. Those at the Fermi level are averaged over about 0.1 eV, so beside a steep edge they take in its tail.", "The rest of the states lies in shells that aren't named, such as most elements' outer s, or in no orbital, as between the atoms. Most metals' empty p shells aren't projected on, so their neighbours' counts and shares take in part of that weight."], "structure": {"cell": {"a": 5.643, "b": 4.261, "c": 7.192, "beta": 101.46}, "sites": [["Ag", "2e", 0.046, 0.25, 0.2092], ["Zn", "2e", 0.3837, 0.25, 0.5619], ["Zn", "2e", 0.8836, 0.25, 0.5446], ["Ga", "2e", 0.7211, 0.25, 0.8852], ["Al", "2e", 0.5593, 0.25, 0.2028]], "relaxed_in": "r²SCAN", "starting_structure": "a calculated one from the Alexandria database"}, "values": {"filled_shells": {"Ag 4d": {"electrons_per_atom": 9.8, "centre_eV": -5.48, "lower_mark_eV": -6.5, "upper_mark_eV": -4.3}, "Zn 3d": {"electrons_per_atom": 10.0, "centre_eV": -7.9, "lower_mark_eV": -8.4, "upper_mark_eV": -7.3}, "Ga 4s": {"electrons_per_atom": 1.3, "centre_eV": -6.66, "lower_mark_eV": -9.6, "upper_mark_eV": -1.7}, "Ga 4p": {"electrons_per_atom": 2.6, "centre_eV": -3.31, "lower_mark_eV": -7.5, "upper_mark_eV": -0.6}, "Al 3p": {"electrons_per_atom": 2.5, "centre_eV": -3.92, "lower_mark_eV": -8.5, "upper_mark_eV": -0.8}}, "states_at_the_fermi_level_per_eV_per_atom": 0.25, "mean_states_per_eV_per_atom_in_ranges_from_the_fermi_level": {"−1.5 to 0 eV": 0.31, "−0.3 to 0 eV": 0.27, "0 to 0.3 eV": 0.24, "0 to 1.5 eV": 0.25}, "shares_at_the_fermi_level_percent": {"Ga 4p": 31, "Al 3p": 22, "Ga 4s": 4, "Ag 4d": 4, "Zn 3d": 1, "the rest": 38}, "states_at_the_fermi_level_per_eV_per_atom_of_its_element": {"Ag 4d": 0.052, "Zn 3d": 0.007, "Ga 4s": 0.054, "Ga 4p": 0.38, "Al 3p": 0.27}}, "ground_state": {"method": "r²SCAN", "program": "our DFT code", "energy_above_hull_meV_per_atom": 79, "magnetic_order": "none"}, "notes_on_the_results": {"notes": ["Within 1.5 eV of the Fermi level the density of states, per eV and atom and averaged over about 0.1 eV, is highest (0.35) at −1.25 eV. Within 1.5 eV of the Fermi level it is lowest (0.23) at +0.70 eV."]}, "run_times": {"this_property": ["Our DFT code, r²SCAN single point with density of states (10 atoms, 280 k-points, 1,920-point k-mesh for the density of states): 34 s on 16 vCPUs (Intel Xeon)."]}}